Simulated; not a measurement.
{"formula": "C22H18Cl2N2Pd", "space_group": "P-1", "property": "band gap under pressure", "method": {"name": "r²SCAN+rVV10, from cells of slightly less and more volume with the shape and atoms relaxed, at 0 K", "program": "dft", "known_error": "In our tests of r²SCAN on nine mostly stiff crystals without moments, the gap's dE/d ln V was on average 1.0 eV from the measured one and its dE/dP 7 meV per GPa, though a soft crystal's error per GPa can be many times that."}, "notes": ["Its molecules, chains or layers are only weakly bound to one another, so the modulus, and any slope per GPa, is rough.", "The remaining notes are on the crystal's structure and ground state.", "In a crystal of molecules, the gap in r²SCAN+rVV10 was typically 35 to 45% narrower than by G₀W₀ in our tests."], "caution": "Some of these results are doubtful; see the notes after them.", "values": {"gap_slope_with_pressure_meV_per_GPa": -38.3, "gap_slope_with_log_volume_eV": 0.38, "least_direct_gap_slope_with_log_volume_eV": 0.35, "hydrostatic_bulk_modulus_GPa": 9.8}, "structure": {"cell": {"a": 6.888, "b": 7.898, "c": 9.614, "alpha": 77.65, "beta": 88.48, "gamma": 68.79}, "sites": [["N", "2i", 0.1531, 0.7226, 0.0226], ["H", "2i", 0.0651, 0.7571, 0.8127], ["H", "2i", 0.1699, 0.4808, 0.4147], ["H", "2i", 0.1706, 0.6167, 0.6218], ["H", "2i", 0.2145, 0.4136, 0.8169], ["H", "2i", 0.2608, 0.8989, 0.5972], ["H", "2i", 0.3671, 0.8974, 0.1557], ["H", "2i", 0.3714, 0.0314, 0.3644], ["H", "2i", 0.3959, 0.196, 0.0411], ["H", "2i", 0.4215, 0.3249, 0.2518], ["Pd", "1a", 0, 0, 0], ["C", "2i", 0.144, 0.6543, 0.9074], ["C", "2i", 0.2136, 0.6018, 0.4034], ["C", "2i", 0.2134, 0.6792, 0.52], ["C", "2i", 0.2273, 0.4663, 0.91], ["C", "2i", 0.2497, 0.6064, 0.1458], ["C", "2i", 0.2618, 0.6837, 0.2701], ["C", "2i", 0.2658, 0.8361, 0.5065], ["C", "2i", 0.3262, 0.3442, 0.0358], ["C", "2i", 0.32, 0.8383, 0.2573], ["C", "2i", 0.3233, 0.9129, 0.3752], ["C", "2i", 0.3382, 0.4151, 0.1536], ["Cl", "2i", 0.2343, 0.0513, 0.8333]], "relaxed_in": "r²SCAN+rVV10", "starting_structure": "a measured one from the Crystallography Open Database"}, "ground_state": {"method": "r²SCAN+rVV10", "program": "dft", "energy_above_hull_meV_per_atom": 206, "band_gap_eV": 2.63, "magnetic_order": "none"}, "notes_on_the_results": {"notes": ["With 2% less and more volume (steps of 0.02 in ln V), and the shape and atoms relaxed, the pressure changes by +0.22 and −0.18 GPa, which is a bulk modulus of 9.8 GPa. Each 1% of volume changes a by 0.49%, b by 0.33% and c by 0.17%, and the angles too.", "The r²SCAN+rVV10 gap changes by −8 meV when squeezed and by +7 meV when stretched, so dE/d ln V is 0.38 eV and dE/dP is −38.3 meV per GPa.", "The least direct gap changes by −7 meV when squeezed and by +7 meV when stretched, so its dE/d ln V is 0.35 eV and its dE/dP is −35.2 meV per GPa.", "A slope of under 1 eV in the volume is within the method's error, so even its sign is unsure."]}, "run_times": {"this_property": ["r²SCAN+rVV10 relaxation in a fixed cell, 11 runs (45 atoms, 96 k-points): from 18 s (1 step) to 2.4 min (9 steps) on 16 vCPUs, summing to 11 min.", "r²SCAN+rVV10 single point with band energies, 3 runs (45 atoms, 24 k-points, bands at 49 k-points): 10 s each on 16 vCPUs (AMD EPYC), summing to 30 s.", "Together these used 3.2 vCPU-hours."]}}